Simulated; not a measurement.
{"formula": "Na2Sc2ZrSe6", "space_group": "C2/m", "property": "refractive index and optical absorption", "method": {"name": "r²SCAN+rVV10 by independent particles, moved to HSE06's gap, without excitons, local fields, phonons or spin–orbit coupling", "program": "dft", "known_error": "In our tests on 54 crystals with direct gaps over 1.2 eV, it missed the refractive index measured below the gap by 3% on average, while Abbe numbers were about a quarter too high, and absorption near the edge was often only half the measured."}, "notes": ["The onsets share the error of HSE06's gap. In our tests on 150 semiconductors to which it gave 1 to 4 eV, HSE06 missed the measured gap by 0.3 eV on average, and was up to about 1 eV too narrow in ionic ones.", "The remaining notes are on the crystal's structure and ground state.", "The gap in r²SCAN+rVV10 is typically 20 to 30% too narrow, by our tests."], "caution": "Some of these results are doubtful; see the notes after them.", "structure": {"cell": {"a": 6.696, "b": 11.592, "c": 7.264, "beta": 107.98}, "sites": [["Na", "4g", 0, 0.1669, 0], ["Sc", "4h", 0, 0.3329, 0.5], ["Zr", "2c", 0, 0, 0.5], ["Se", "4i", 0.2591, 0, 0.2792], ["Se", "8j", 0.2405, 0.1652, 0.7215]], "relaxed_in": "r²SCAN+rVV10", "starting_structure": "a calculated one from the Alexandria database"}, "values": {"refractive_index_at_long_wavelengths": 2.62, "electronic_permittivity": 6.88, "refractive_index_at_589_nm": 2.98, "refractive_index_at_589_nm_by_polarisation": {"perpendicular to the ab plane": 2.61, "along a": 3.15, "along b": 3.16}, "birefringence_at_long_wavelengths": 0.315, "birefringence_at_589_nm": 0.555, "abbe_number": null, "onset_of_direct_absorption_at_1_per_μm_eV": 2.55, "onset_above_band_gap_eV": 0.81, "onset_of_direct_absorption_at_10_per_μm_eV": 2.63, "direct_absorption_at_589_nm_per_μm": 0, "efficiency_of_an_ideal_solar_cell_0.5_μm_thick_by_direct_absorption_percent": 7.2}, "ground_state": {"method": "r²SCAN+rVV10", "program": "dft", "energy_above_hull_meV_per_atom": 6, "magnetic_order": "none"}, "notes_on_the_results": {"notes": ["Every transition is moved up by 0.59 eV, which makes the least direct gap 2.55 eV, as in HSE06. The band gap in HSE06 is 1.74 eV, and without phonons nothing is absorbed between the two.", "The transition across r²SCAN+rVV10's least direct gap, at Γ, is allowed: its Kane energy 2|p|²/m is 2.18 eV, as a mean over polarisations. Several states lie at each end, and the Kane energy is summed over those at one end.", "Some polarisation reaches 1 per μm at 2.55 eV, and at 2.80 eV all of them do, a spread of 0.26 eV. The first polarisation lies along a and the last perpendicular to the ab plane, 89° apart.", "Up to 10 eV, the mean ε₂, smoothed by 0.1 eV, has peaks of 12 at 3.3 eV, 9.7 at 5.4 eV and 5.3 at 8.9 eV.", "The mean index rises by 0.6920 from 656 to 486 nm, for an Abbe number of 2.9, which doesn't count, since the crystal absorbs at or near those wavelengths.", "Sunlight (AM1.5G) offers 21.4 mA/cm² above the band gap of 1.74 eV, of which a film 500 nm thick on a mirror, with no reflection at its front, absorbs 5.6 by direct transitions. With only the radiative loss of a perfect absorber with that gap, a film's efficiency would be 7.2%. With so indirect a gap a real film also absorbs with a phonon's help, as silicon does, and could be far more efficient.", "Spin–orbit coupling, which is left out, narrows the least direct gap by 0.19 eV, and may move the onsets by as much."]}, "run_times": {"this_property": ["HSE06 single point with band energies (11 atoms, 63 k-points, bands at 7 k-points): 38 s on 16 vCPUs (Intel Xeon).", "r²SCAN+rVV10 single point with independent-particle optics (11 atoms, 63 k-points, 139 bands, k·p interpolation between the k-points): 96 s on 4 vCPUs (AMD EPYC).", "r²SCAN+rVV10 single point with independent-particle optics (11 atoms, 63 k-points, 1 k-point for the optics, 35 empty bands): 29 s on 4 vCPUs (AMD EPYC).", "Together these used 18 vCPU-minutes."]}}